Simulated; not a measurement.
{"formula": "Ba3GeO5", "space_group": "P-43m", "property": "Raman spectrum", "method": {"name": "harmonic modes at Γ, from force constants, Born charges and Raman tensors by perturbation theory in r²SCAN, with Placzek's formula for a powder's areas at 532 nm and 300 K, off resonance", "program": "The DFT code, with our own scripts for the modes, their symmetries and their areas", "known_error": "In our tests on 40 insulators, half of 110 measured Raman lines were met within 1.4%, and nine in ten within 7%; the line of largest area was the one that is measured strongest in 8 of 10 crystals (whose spectra we took from memory), and no efficiency was set against a measured one."}, "notes": ["Strongest means of largest area. Widths aren't calculated, and a narrow line may stand taller.", "Only a few kinds of bond are examined in naming a mode's motion, so it may also stretch others.", "Polar modes are given at their transverse frequencies, with only the Raman area that is scattered within about 15 cm⁻¹ of those. Their longitudinal and oblique waves scatter at other frequencies, and are left out of the lines, the total and the shares.", "Stability away from Γ wasn't calculated.", "The remaining notes are on the crystal's structure and ground state.", "The gap in r²SCAN is typically 20 to 30% too narrow, by our tests."], "caution": "Some of these results are doubtful; see the notes after them.", "structure": {"cell": {"a": 5.57}, "sites": [["Ba", "3c", 0, 0.5, 0.5], ["Ge", "1a", 0, 0, 0], ["O", "1b", 0.5, 0.5, 0.5], ["O", "4e", 0.1828, 0.1828, 0.1828]], "relaxed_in": "r²SCAN", "starting_structure": "a calculated one from the Open Quantum Materials Database"}, "values": {"lines_allowed_by_symmetry": 7, "strongest_line_cm-1": 745, "strongest_line_percent_of_area": 38, "strongest_line_efficiency_1e-9_per_cm_per_sr": 94, "total_efficiency_1e-9_per_cm_per_sr": 250, "lines": [{"frequency_cm-1": 102, "symmetry": "T2", "area_percent_of_strongest": 7, "kinetic_energy_and_motion": "Ba 80%"}, {"frequency_cm-1": 157, "symmetry": "T2", "area_percent_of_strongest": 83, "kinetic_energy_and_motion": "Ba 39%, O 30%, Ge 30%; shifts GeO₄ groups"}, {"frequency_cm-1": 189, "symmetry": "T2", "area_percent_of_strongest": 1, "kinetic_energy_and_motion": "O 89%"}, {"frequency_cm-1": 353, "symmetry": "T2", "area_percent_of_strongest": 51, "kinetic_energy_and_motion": "O 72%, Ge 26%; bends GeO₄ groups"}, {"frequency_cm-1": 354, "symmetry": "E", "area_percent_of_strongest": 12, "kinetic_energy_and_motion": "O 100%; bends GeO₄ groups"}, {"frequency_cm-1": 695, "symmetry": "T2", "area_percent_of_strongest": 11, "kinetic_energy_and_motion": "O 82%, Ge 18%; stretches Ge–O antisymmetrically"}, {"frequency_cm-1": 745, "symmetry": "A1", "area_percent_of_strongest": 100, "kinetic_energy_and_motion": "O 100%; stretches Ge–O symmetrically"}], "optical_modes_by_where_symmetry_allows_them": {"Raman": "A1 + E", "Raman and infrared": "5T2", "neither Raman nor infrared": "2T1"}, "mean_electronic_permittivity": 3.43}, "ground_state": {"method": "r²SCAN", "program": "dft", "energy_above_hull_meV_per_atom": 73, "magnetic_order": "none"}, "notes_on_the_results": {"notes": ["The line at 157 cm⁻¹ is 83% as strong as the strongest, so a small error could make them change places.", "In the vibration at 745 cm⁻¹, with the largest move of an atom taken as 0.1 Å, the first-order changes of length include +0.10 Å for Ge–O (1.76 Å long) and −0.05 to 0.00 Å for Ba–O (2.70 to 2.78 Å long, and changing most at 2.70).", "For the three strongest lines, the sites with at least 15% of the kinetic energy are: O2 (100%) in the A1 line at 745 cm⁻¹; Ba (39%), O2 (30%) and Ge (30%) in the T2 line at 157 cm⁻¹; O2 (72%) and Ge (26%) in the T2 line at 353 cm⁻¹. An element's sites are numbered in the structure's order.", "With a least direct gap of only 2.91 eV in r²SCAN, the Raman strengths are rough, and in our test a gap of 1.2 eV gave ZnO the wrong strongest line. They grow fast as a gap narrows, so any error in the gap shows in them, and a laser of 2.33 eV that is near the real gap, or above it, gives other strengths, by resonance.", "The remaining notes are on the crystal's structure and ground state.", "The crystal lies 73 meV per atom above another structure of this formula, one from the Materials Project in space group P4/ncc."]}, "run_times": {"this_property": ["r²SCAN DFPT Γ-point phonons, permittivity and Born charges with their ground state (9 atoms, 5×5×5 k-mesh, further k-points of its own for the field's response): 27 s on 16 vCPUs (Intel Xeon).", "r²SCAN DFPT Raman tensors and χ⁽²⁾ with their ground state (9 atoms, 4×4×4 k-mesh, further k-points of its own for the field's response): 35 s on 16 vCPUs (Intel Xeon).", "Together these used 17 vCPU-minutes."]}}